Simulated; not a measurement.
{"formula": "Sr3Au4Al7", "space_group": "C2/m", "property": "orbital make-up of the electronic states", "method": {"name": "r²SCAN, with Löwdin's projections of the states", "program": "our DFT code", "known_error": "In our tests on 61 crystals, our DFT code and VASP agreed within 0.05 eV on a centre and 1 point on a share nine times in ten, but another choice of orbitals often changes a share by 10 to 60% of itself, and typically moves a centre by 0.1 eV, or by 0.3 for an early metal's d and 0.7 for a metal's p."}, "notes": ["Our DFT code projects the states on free atoms' orbitals, made orthogonal by Löwdin's method, and our own script averages over energy, so counts and shares are approximate.", "A shell's centre is the mean energy of the middle 80% of its filled states, over all its element's atoms, and its marks are the means around their 10% and 90% points. Its count includes its share of the bonds, so a formally empty shell has one too.", "Energies are from the Fermi level, and states are counted down to −12 eV, or −17 for Al 3p. A shell may have gaps between its marks, so its centre is a mean and needn't be a level. Weight in a distant band can pull a mark far out, and the centre too.", "Densities of states are of both spins, and are converged to about 5%, except beside narrow peaks and in dips. Those at the Fermi level are averaged over about 0.1 eV, so beside a steep edge they take in its tail.", "The rest of the states lies in shells that aren't named, such as most elements' outer s, or in no orbital, as between the atoms. Most metals' empty p shells aren't projected on, so their neighbours' counts and shares take in part of that weight.", "The empty d shell of Sr is projected on for the shares, and not for the counts.", "The d shell of Sr is wide enough to take in part of the neighbours' states, so its weight at the Fermi level can be too high.", "These states are calculated without spin–orbit coupling, which would split Au 5d."], "structure": {"cell": {"a": 16.396, "b": 4.41, "c": 10, "beta": 125.71}, "sites": [["Sr", "2a", 0, 0, 0], ["Sr", "4i", 0.3032, 0, 0.3063], ["Au", "4i", 0.1215, 0, 0.8425], ["Au", "4i", 0.3421, 0, 0.7098], ["Al", "2c", 0, 0, 0.5], ["Al", "4i", 0.1421, 0, 0.4157], ["Al", "4i", 0.3215, 0, 0.98], ["Al", "4i", 0.4997, 0, 0.7038]], "relaxed_in": "r²SCAN", "starting_structure": "a calculated one from the Alexandria database"}, "values": {"filled_shells": {"Au 5d": {"electrons_per_atom": 9.6, "centre_eV": -5.43, "lower_mark_eV": -6.3, "upper_mark_eV": -4.3}, "Al 3p": {"electrons_per_atom": 2.5, "centre_eV": -3.06, "lower_mark_eV": -7.0, "upper_mark_eV": -0.5}}, "states_at_the_fermi_level_per_eV_per_atom": 0.38, "mean_states_per_eV_per_atom_in_ranges_from_the_fermi_level": {"−1.5 to 0 eV": 0.41, "−0.3 to 0 eV": 0.36, "0 to 0.3 eV": 0.41, "0 to 1.5 eV": 0.37}, "shares_at_the_fermi_level_percent": {"Al 3p": 50, "Sr 4d": 28, "Au 5d": 6, "the rest": 17}, "states_at_the_fermi_level_per_eV_per_atom_of_its_element": {"Sr 4d": 0.49, "Au 5d": 0.074, "Al 3p": 0.38}}, "ground_state": {"method": "r²SCAN", "program": "our DFT code", "energy_above_hull_meV_per_atom": 58, "magnetic_order": "none"}, "notes_on_the_results": {"notes": ["Within 1.5 eV of the Fermi level the density of states, per eV and atom and averaged over about 0.1 eV, is highest (0.49) at −1.35 eV. Within 1.5 eV of the Fermi level it is lowest (0.30) at the upper end of that range."]}, "run_times": {"this_property": ["Our DFT code, r²SCAN single point with density of states, 2 runs (14 atoms, 9×9×9 k-mesh, 16×16×16 k-mesh for the density of states): 2.4 to 2.8 min each on 16 vCPUs (AMD EPYC).", "Of these, the runs added for the analysis of the shells (methods run: r²SCAN) used 38 vCPU-minutes.", "Of these, the runs added for the analysis of the Fermi level (methods run: r²SCAN) used 44 vCPU-minutes.", "A calculation may also rest on runs that weren't added for it."]}}